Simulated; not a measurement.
{"formula": "Cs3ZnMn2Cl9", "space_group": "R3m", "property": "Bader charges", "method": {"name": "r²SCAN+U+rVV10 (U = 1.7 eV on Mn), with Bader's analysis of the density", "program": "our DFT code", "known_error": "In our tests on over 100 crystals, our DFT code's and VASP's mean charges of an element differed by 0.01 e in the median, and by about 0.3 e at most, in perchlorates, where our DFT code's match a calculation with all the electrons."}, "notes": ["A Bader charge is not an oxidation state: in a salt it's usually smaller, and in an alloy it also counts how the atoms share the space.", "Our own script averages the atoms' charges, and gives any maximum of the density on a bond between two like atoms of a non-metal or metalloid to those atoms.", "The remaining notes are on the crystal's structure and ground state.", "In our tests on five chlorides and bromides, the gap in r²SCAN with a U was up to 1.5 eV too narrow.", "r²SCAN+U+rVV10 can choose the wrong magnetic order, or give one to a crystal that really has none."], "structure": {"cell": {"a": 7.188, "c": 26.944}, "sites": [["Cs", "3a", 0, 0, 0], ["Cs", "3a", 0, 0, 0.2206], ["Cs", "3a", 0, 0, 0.4405], ["Zn", "3a", 0, 0, 0.6056], ["Mn", "3a", 0, 0, 0.7205], ["Mn", "3a", 0, 0, 0.8368], ["Cl", "9b", 0.1604, 0.8396, 0.7778], ["Cl", "9b", 0.1636, 0.8364, 0.5545], ["Cl", "9b", 0.1752, 0.8248, 0.3283]], "relaxed_in": "r²SCAN+U+rVV10 (U = 1.7 eV on Mn)", "starting_structure": "a calculated one, made by putting other elements into a structure from the Materials Project or the Crystallography Open Database and relaxing it with the learned potential PET-OMat"}, "values": {"mean_charges_e": {"Cs": 0.88, "Zn": 1.23, "Mn": 1.44, "Cl": -0.75}, "mean_basin_volumes_Å3": {"Cs": 35.7, "Zn": 10.3, "Mn": 11.0, "Cl": 29.2}}, "ground_state": {"method": "r²SCAN+U+rVV10", "program": "our DFT code", "energy_above_hull_meV_per_atom": 8, "magnetic_order": "antiferromagnetic"}, "run_times": {"this_property": ["Our DFT code, r²SCAN+U+rVV10 single point with Bader charges (30 atoms, 64 k-points, spin-polarised): 2.8 min on 16 vCPUs (Intel Xeon)."]}}